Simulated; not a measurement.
{"series": "Scattering at the faces of Al3Zr (D023), flat and bare", "what_changes": "the face", "about": "These values are gathered from the members' own records, and the series may have further members that aren't given here. A pair of members is compared in the methods that have both. The methods disagree on it if two put it in opposite orders, each by more than any stated margin, and it's otherwise too close to tell if one is within that margin. Signs are counted likewise. A percentage is null where the mean size is within the margin. Agreement between methods doesn't show that they're right.", "quantities": [{"quantity": "drift_lost", "methods_and_checks": ["Plane-wave PAW DFT in the DFT code gave the probabilities with which the face reflects each Bloch state at the Fermi level of a half-infinite crystal into each other one. Boltzmann's equation then gave what that costs a current along the face, with the crystal's own band velocities and one mean free path for all states. Nothing is fitted. Each face is flat, and was relaxed in r²SCAN in its smallest repeat. All methods share those structures. Faces and their endings were chosen by their geometry, and not by their energies. drift_lost is 0 for a face that keeps every electron's velocity along it, and 1 for a diffuse one, and it passes 1 where electrons are turned back. One minus it is the specularity that gives a thick film the same resistivity under Fuchs' boundary condition on this crystal's own Fermi surface. That isn't the one that the free-electron formula would fit, nor the share that keeps its wavevector. The added resistivity times the thickness is for one such face on a film that is much thicker than the mean free path, and doesn't depend on that path. Both are means over the current's directions in the face, unless one is named. A point defect's cross-section is the rise in drift_lost over the flat bare face's, times the area for each defect. The atoms are frozen. Left out are roughness on scales beyond the cell, any conduction by surface states or by a covering layer itself, collisions while an electron lingers at the face, and a thin film's own quantised bands. This method missed its lab check. The main method differed from 14 measured rises in resistivity of thin single-crystal films, of 6 elemental metals, by a factor of 1.8 on average (all too low), with a guessed roughness or cover and the other face diffuse. In the one magnet it was over fourfold too low. It differed from 12 measured effects of covering or roughening a face by a factor of 2.0 on average, and on differences between one metal's covers did hardly better than predicting none. Nearly all of those measurements are from one laboratory. No compound has a firm check. Earlier calculations of scattering at faces missed too. For adsorbates in eight small cells, a cutoff of 570 eV, a thicker slab and a denser self-consistent mesh each moved drift_lost by at most 1.5%, four times the summed k-points by at most 3% (but one bare face's by 7%), and a deeper and finer relaxation by at most 6%. Cells 1.5 times as wide moved it by at most 3% for four rough faces and by +13% for an oxidised one, and raised four lone adsorbates' cross-sections by 0 to 23%. A smearing of 0.2 eV can itself change a face's reflections. Quantum wave packets, in tight-binding models fitted to DFT, were run on wide unrelaxed films 4 to 10 nm thick, with a lifetime of 15 fs. Their rise over the bulk's resistivity was the following multiple of this model's for the same finite film: 1.07 to 1.4 for rough Cu(111) and Cu(100), 1.4 to 1.6 for rough Rh(111), 1.6 to 2.4 for rough Mo(100), 0.8 to 0.9 for flat Cu(111), 1.2 to 1.3 for flat Rh(111), and 1.6 to 1.9 for flat Mo(100). On flat Cu(100) they gave a rise of 2 to 4%, where this model gives under 0.5%."], "members": [{"member": "Al3Zr(001), ending in Al and Zr that lies 2.16 Å above the next layer, of Al", "r²SCAN": 0.06, "PBEsol": 0.054, "LAK": 0.066}, {"member": "Al3Zr(001), ending in Al that lies 2.14 Å above the next layer, of Al and Zr", "r²SCAN": 0.048, "PBEsol": 0.048, "LAK": 0.054}, {"member": "Al3Zr(101), ending in Al that lies 0.49 Å above the next layer, of Al (cut 1)", "r²SCAN": 0.511, "PBEsol": 0.516, "LAK": 0.514}, {"member": "Al3Zr(101), ending in Al that lies 0.49 Å above the next layer, of Al (cut 2)", "r²SCAN": 0.552, "PBEsol": 0.556, "LAK": 0.552}, {"member": "Al3Zr(110), ending in Al", "r²SCAN": 0.334, "PBEsol": 0.337, "LAK": 0.348}, {"member": "Al3Zr(110), ending in Al and Zr", "r²SCAN": 0.36, "PBEsol": 0.371, "LAK": 0.364}], "agreement": {"margin": 0.02, "all methods": {"on_each_member's_sign": {"agree": 6, "disagree": 0}, "on_each_pair's_order": {"agree": 13, "disagree": 0, "too_close_to_tell": 2}}, "PBEsol against r²SCAN": {"on_each_member's_sign": {"agree": 6, "disagree": 0}, "on_each_pair's_order": {"agree": 14, "disagree": 0, "too_close_to_tell": 1}, "mean_difference": 0.00283, "mean_absolute_difference_as_percent_of_the_mean_size": 1.6, "mean_absolute_difference_in_changes_between_members_as_percent_of_their_mean_size": 2.6}, "LAK against r²SCAN": {"on_each_member's_sign": {"agree": 6, "disagree": 0}, "on_each_pair's_order": {"agree": 13, "disagree": 0, "too_close_to_tell": 2}, "mean_difference": 0.0055, "mean_absolute_difference_as_percent_of_the_mean_size": 1.8, "mean_absolute_difference_in_changes_between_members_as_percent_of_their_mean_size": 2.1}}}, {"quantity": "one face's added resistivity times the film's thickness, in µΩ cm nm", "methods_and_checks": ["Plane-wave PAW DFT in the DFT code gave the probabilities with which the face reflects each Bloch state at the Fermi level of a half-infinite crystal into each other one. Boltzmann's equation then gave what that costs a current along the face, with the crystal's own band velocities and one mean free path for all states. Nothing is fitted. Each face is flat, and was relaxed in r²SCAN in its smallest repeat. All methods share those structures. Faces and their endings were chosen by their geometry, and not by their energies. drift_lost is 0 for a face that keeps every electron's velocity along it, and 1 for a diffuse one, and it passes 1 where electrons are turned back. One minus it is the specularity that gives a thick film the same resistivity under Fuchs' boundary condition on this crystal's own Fermi surface. That isn't the one that the free-electron formula would fit, nor the share that keeps its wavevector. The added resistivity times the thickness is for one such face on a film that is much thicker than the mean free path, and doesn't depend on that path. Both are means over the current's directions in the face, unless one is named. A point defect's cross-section is the rise in drift_lost over the flat bare face's, times the area for each defect. The atoms are frozen. Left out are roughness on scales beyond the cell, any conduction by surface states or by a covering layer itself, collisions while an electron lingers at the face, and a thin film's own quantised bands. This method missed its lab check. The main method differed from 14 measured rises in resistivity of thin single-crystal films, of 6 elemental metals, by a factor of 1.8 on average (all too low), with a guessed roughness or cover and the other face diffuse. In the one magnet it was over fourfold too low. It differed from 12 measured effects of covering or roughening a face by a factor of 2.0 on average, and on differences between one metal's covers did hardly better than predicting none. Nearly all of those measurements are from one laboratory. No compound has a firm check. Earlier calculations of scattering at faces missed too. For adsorbates in eight small cells, a cutoff of 570 eV, a thicker slab and a denser self-consistent mesh each moved drift_lost by at most 1.5%, four times the summed k-points by at most 3% (but one bare face's by 7%), and a deeper and finer relaxation by at most 6%. Cells 1.5 times as wide moved it by at most 3% for four rough faces and by +13% for an oxidised one, and raised four lone adsorbates' cross-sections by 0 to 23%. A smearing of 0.2 eV can itself change a face's reflections. Quantum wave packets, in tight-binding models fitted to DFT, were run on wide unrelaxed films 4 to 10 nm thick, with a lifetime of 15 fs. Their rise over the bulk's resistivity was the following multiple of this model's for the same finite film: 1.07 to 1.4 for rough Cu(111) and Cu(100), 1.4 to 1.6 for rough Rh(111), 1.6 to 2.4 for rough Mo(100), 0.8 to 0.9 for flat Cu(111), 1.2 to 1.3 for flat Rh(111), and 1.6 to 1.9 for flat Mo(100). On flat Cu(100) they gave a rise of 2 to 4%, where this model gives under 0.5%."], "members": [{"member": "Al3Zr(001), ending in Al and Zr that lies 2.16 Å above the next layer, of Al", "r²SCAN": 1.48, "PBEsol": 1.31, "LAK": 1.65}, {"member": "Al3Zr(001), ending in Al that lies 2.14 Å above the next layer, of Al and Zr", "r²SCAN": 1.19, "PBEsol": 1.16, "LAK": 1.35}, {"member": "Al3Zr(101), ending in Al that lies 0.49 Å above the next layer, of Al (cut 1)", "r²SCAN": 24.88, "PBEsol": 25.35, "LAK": 24.59}, {"member": "Al3Zr(101), ending in Al that lies 0.49 Å above the next layer, of Al (cut 2)", "r²SCAN": 26.88, "PBEsol": 27.32, "LAK": 26.44}, {"member": "Al3Zr(110), ending in Al", "r²SCAN": 16.78, "PBEsol": 17.04, "LAK": 17.21}, {"member": "Al3Zr(110), ending in Al and Zr", "r²SCAN": 18.11, "PBEsol": 18.79, "LAK": 17.98}], "agreement": {"margin": 0.3, "all methods": {"on_each_member's_sign": {"agree": 6, "disagree": 0}, "on_each_pair's_order": {"agree": 14, "disagree": 0, "too_close_to_tell": 1}}, "PBEsol against r²SCAN": {"on_each_member's_sign": {"agree": 6, "disagree": 0}, "on_each_pair's_order": {"agree": 14, "disagree": 0, "too_close_to_tell": 1}, "mean_difference": 0.275, "mean_absolute_difference_as_percent_of_the_mean_size": 2.3, "mean_absolute_difference_in_changes_between_members_as_percent_of_their_mean_size": 3.0}, "LAK against r²SCAN": {"on_each_member's_sign": {"agree": 6, "disagree": 0}, "on_each_pair's_order": {"agree": 14, "disagree": 0, "too_close_to_tell": 1}, "mean_difference": -0.0167, "mean_absolute_difference_as_percent_of_the_mean_size": 1.8, "mean_absolute_difference_in_changes_between_members_as_percent_of_their_mean_size": 3.0}}}]}